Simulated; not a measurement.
{"formula": "CuSbS2", "space_group": "Pnma", "property": "vacancy", "of": {"defect": "Sb vacancy", "charge": 0}, "method": {"name": "r²SCAN+rVV10 supercell, relaxed in a fixed cell", "program": "dft", "known_error": "In 25 pure metals the vacancy's energy was 0.3 eV from the measured one on average and up to 1.1 eV off, and five vacancies other than O's in compounds with a gap were 0.2 to 1.1 eV too low; no alloy or metallic compound was checked, and of magnetic compounds only two oxides, whose O vacancies were 0.3 and 0.9 eV too high."}, "notes": ["It is in a supercell of 96 atoms that repeats every 12.1 Å.", "This functional tends to spread holes that may really be localised, with a distortion and a deep level, and no starting structure was made to localise a single one.", "Only the neutral defect was calculated, though in a crystal with a gap a charged one may cost less.", "The values leave out spin–orbit coupling.", "The remaining notes are on the crystal's structure and ground state.", "r²SCAN+rVV10 puts Cu's and Ag's filled d levels too high, so such a compound's gap is typically 0.6 to 1.1 eV too narrow, and can close."], "caution": "Some of these results are doubtful; see the notes after them.", "structure": {"cell": {"a": 6.045, "b": 3.772, "c": 14.41}, "sites": [["Cu", "4c", 0.2458, 0.25, 0.1736], ["Sb", "4c", 0.2738, 0.25, 0.9364], ["S", "4c", 0.1216, 0.25, 0.3224], ["S", "4c", 0.378, 0.25, 0.5986]], "relaxed_in": "r²SCAN+rVV10", "starting_structure": "a measured one from the Crystallography Open Database"}, "values": {"formation_energy_with_its_atom_put_in_its_element_eV": 1.55, "the_same_with_no_atom_moved_eV": 2.32, "element_as": "rhombohedral Sb (space group R-3m)", "change_of_net_moment_muB": null}, "ground_state": {"method": "r²SCAN+rVV10", "program": "dft", "energy_above_hull_meV_per_atom": 2, "magnetic_order": "none"}, "notes_on_the_results": {"notes": ["Relaxing moves the nearest atoms: 3 S by 0.11 Å inwards.", "It has no moment in this cell, where both spins share an odd number of electrons equally, though a lone vacancy would have at least one unpaired. The crystal's gap in r²SCAN+rVV10 is 0.98 eV, and the vacancy leaves 3.0 holes in the valence band or near it. Electrons or holes crowd the band of so small a cell, and an estimate of that, 0.03 eV, has been taken off the energy.", "A learned potential (PET-OMat) gave DFT its first guess. It also pushed the atoms around this vacancy to look for other minima, and the lowest that it reached in that way led DFT to a higher form. Seven further starting structures for DFT had a new bond between two of the vacancy's anions, or one anion moved into the empty site. Those gave no clearly lower form. Also relaxed: the same site from a pushed guess, 0.61 eV higher (its largest move is S's 1.17 Å and its shortest new contact is S–S at 2.17 Å); the same site from a starting structure with an anion in the empty site, 1.08 eV higher (its largest move is S's 2.29 Å and its shortest new contact is S–S at 2.13 Å); the same site from a starting structure with an anion in the empty site, 1.64 eV higher (its largest move is S's 2.69 Å and its shortest new contact is S–S at 2.08 Å); the same site from a starting structure with bonded anions, 1.98 eV higher.", "The crystal lies above a mixture that has elemental Sb, so Sb's chemical potential in it may be above the element's, which would raise the energy by as much.", "The remaining notes are on the crystal's structure and ground state.", "Learned potentials relaxed some other structures of this formula and put them higher, and DFT didn't calculate them, so one may still be lower."]}, "run_times": {"this_property": ["The learned potential PET-OMat, relaxations of a supercell with a vacancy (95 atoms, 1 defect position): 53 s on 16 vCPUs (AMD EPYC).", "r²SCAN+rVV10 relaxation in a fixed cell, 11 runs (4 k-points): from 36 s (95 atoms, 5 steps) to 2.5 min (95 atoms, spin-polarised, 7 steps) on 16 vCPUs (AMD EPYC), summing to 14 min.", "r²SCAN+rVV10 single point, 20 runs (95 atoms): from 29 s (4 k-points) to 1.8 min (4 k-points, spin-polarised) on 16 vCPUs (AMD EPYC), summing to 21 min.", "r²SCAN+rVV10 single point, 2 runs (16 atoms): 12 s (24 k-points) and 18 s (72 k-points) on 4 vCPUs (AMD EPYC).", "Together these used 9.5 vCPU-hours.", "Its runs, timed or not, include those on the perfect crystal, but not any shared ones behind its element's energy."]}}